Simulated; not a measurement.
{"what": "the Cl 2p, W 4f, Zr 3d and O 1s XPS lines at a defect", "defect": "Cl in place of O", "place": "1.5 Å from the electrode's outer plane at interface 1", "stack": "orthorhombic Hf₀.₅Zr₀.₅O₂ between W(001) electrodes with 6.0 more O per nm²", "series": ["XPS lines: Impurities in place of O at interface 1, in a stack of orthorhombic Hf₀.₅Zr₀.₅O₂ between W(001) electrodes with 6.0 more O per nm², by the element", "XPS lines: Cl in place of O at the interface, for orthorhombic Hf₀.₅Zr₀.₅O₂ between electrodes, by the electrode"], "model": "The clean cell has 274 atoms and an area of 133 Å², with sides of 11.4 and 11.7 Å. It repeats the electrode and the oxide with no vacuum, so it's a shorted capacitor with two interfaces, whose outer planes of metal are 18.6 Å apart. The electrode is 6 atomic planes of bcc W(001). It's strained by +3.0% and −1.2% in the plane, to fit the oxide, which has r²SCAN's lattice. The oxide has 8 O atoms beyond its formula for each interface. Its interior is polarised across the layers, from interface 2 towards interface 1, and its planes of Hf and Zr alternate. From interface 1 to 2, its planes of 10 cations have 18, 20, 20, 20, 20, 20 and 18 O atoms before, between and after them. The learned potential PET-MAD annealed its faces from 2200 K, with springs that kept the electrode whole and the layers from mixing. r²SCAN took the lowest of 3 such stacks, tried 14 local disturbances on it (none of the last round lowered it by over 0.06 eV), and relaxed its atoms and period. It is one model, and a real interface has many structures. ", "method": "XPS binding energies by ΔSCF in VASP 6.6.1, with plane waves to 420 eV and PAW potentials, in the meta-GGA r²SCAN, the meta-GGA LAK and the GGA PBEsol, each self-consistent. A binding energy is the total energy with one core electron taken from one atom, less the ground state's, with the atoms held. The valence electrons relax about the hole. The hole is spherical and has no spin, and the other core electrons are frozen, so there are no multiplets, spin–orbit splittings, satellites or widths. The structures were relaxed beforehand in our DFT code's r²SCAN. The runs have the one k-point (¼, ¼, 0), 0.2 eV of Gaussian smearing and no spin. The electron goes to the Fermi level, so the cell stays neutral. The hole's periodic images are removed by this study's own model of a Gaussian charge between grounded plates, with the oxide's calculated optical permittivity. The metal's electrons screen the hole, partly on its own atom, whose gain is counted in the bands within about 1 eV of the Fermi level. Holes are made only in the metal and within about 5.5 Å of it, since in so small a cell a further one and its images can pull the oxide's conduction band down to the Fermi level. The defect has the lowest form that a search found near its site, from starts that were built by rule or proposed by learned potentials. It's named as it was built, and its bonds show what it became. Only a few of the added and near atoms have a hole. Most near ones were picked for a bond to an added atom or for the largest change of their potential in our DFT code, so they aren't typical. The Fermi level sets its charge. Its own images are removed by that model too, with the static permittivity and a charge that is fitted to the far atoms' levels. The PAW files are Cl_GW, Hf_sv_GW, O, W_sv_GW and Zr_sv. Where mixing didn't settle, a run went on by direct minimisation, and any error from FEXCP is that first try's.", "known_errors": "Against measurements, this study's HSE06 values (r²SCAN's at metals) were off on average by 0.32 eV (28.4%) in 55 shifts of atoms at interfaces or defects (with the right sign in 50 of the 51 of 0.3 eV or more), 0.33 eV (12.1%) in 16 shifts between layers (with the right sign in 16 of the 16 of 0.3 eV or more) and 0.42 eV (42% of a typical shift of 1 eV) in 38 lines counted from another element's or from a metal's Fermi level. Our marks are 25% with nine right signs in ten for each of the first two groups, and 0.5 eV for the third. By those, the first misses. Without GeO₂'s values, whose miss led us to change Ge's PAW file, the first group was 0.29 eV (26.6%) off, and the first misses. 49 more measured values have no calculated one. A measured peak's assignment to a bonding is itself often inferred, and some were measured on another shell, as Ga's and Ge's 3d. Of the shifts in the first two groups, W's 3 were 0.08 eV (22%) off, too small; O's 12 were 0.50 eV (32.1%) off. As a test of the frozen core, HSE06's shifts between gas molecules were set against all-electron ΔSCF in PySCF: Cl 2p was, on average over 2 shifts, 0.04 eV (4%) too large; W 4f was, in one shift, 0.20 eV (5%) too large; Zr 3d was, in one shift, 0.09 eV (4%) too large; O 1s was, on average over 15 shifts, 0.02 eV (1%) off. The oxide's binding energies include this model's interface dipole, and are probably too high: against 18 measurements, such stacks' barriers for electrons in our DFT code's HSE06 were 0.8 eV off on average (25%) with oxidised interfaces and 1.3 eV (42%) with stoichiometric ones, mostly too low. In r²SCAN, in two stacks on Ru, a 4 × 4 mesh of k-points lowered the metal's line by 0.12 to 0.13 eV, which can be most of a metal atom's shift, and six of the oxide's by up to 0.06 eV (6% of a shift of 1 eV). In four stacks, twice the area moved eight of the oxide's lines by −0.07 to +0.12 eV. It raised most those whose hole draws part of an electron into the oxide, as happens where the barrier is low. ", "notes": ["With the defect, 4 bonds beyond the defect's own atoms have formed or broken, so the changes include a rearrangement of the stack.", "No value is given where the hole and its periodic images pull an empty level of the oxide down to the Fermi level, and so draw electrons from the metal, which sudden photoemission need not do. That is so in r²SCAN, LAK and PBEsol for Zr212 in the clean stack.", "A hole within 3.5 Å of the metal can take much of an electron from it. Its value is then that of this well-screened state, which lies up to about 1 eV under the poorly screened one, may hold only part of the line's intensity, and doesn't count in a mean line. That is so in r²SCAN, LAK and PBEsol for Zr94 in the clean stack, Zr96 in the clean stack, Zr95 in the clean stack and Zr95 with the defect."], "conventions": "A shift is positive where the binding energy is higher, and counts from a layer's mean line in the clean stack: W 4f from that of the electrode and Zr 3d and O 1s from that of the orthorhombic Hf₀.₅Zr₀.₅O₂. A mean line is that of the layer's regular inner atoms, with their mean initial state and the mean screening of up to three of them. In the oxide they are those 3 to 5.5 Å from the metal, which screens them more than it would a thick film, and so unevenly that this zero is uncertain by a few tenths of an eV. A shift's initial-state part is that of the core's Kohn–Sham level in the ground state, and its final-state part is the rest, which comes from how the hole is screened. Each binding energy is calculated as a difference from the same line in a gas, and put on an absolute scale by the measured Cl 2p₃/₂ at 207.22 eV in HCl (as given in Jolly, Lawrence Berkeley Laboratory report LBL-2565, 1974, on an old scale that is probably about 0.2 eV low), W 4f₇/₂ at 37.92 eV in W(CO)₆ (as given in Chen, Lawrence Berkeley Laboratory preprint LBL-11443, 1980) and O 1s at 539.9 eV in H₂O (as given in Huang, J. Chem. Theory Comput., 20, 7990, 2024). A shift uses no measured value. Bader charges are our DFT code's, in r²SCAN, without the hole. Atoms keep their numbers in the clean stack. A depth counts from the plane that divides two layers, which an interface's own atoms can lie on either side of. Added atoms follow the last. A change is an atom's binding energy with the defect, less its own in the clean stack. Places in Å count from the defect's centre, with z across the layers.", "mean_lines_of_the_clean_stack": [{"line": "W 4f", "layer": "electrode", "inner_atoms": 26, "of_which_a_hole_counts_in_the_mean": 1, "shift_eV": "the zero", "W 4f₇/₂ binding energy from the Fermi level, eV": {"r²SCAN": 30.98, "LAK": 31.03, "PBEsol": 31.05}, "standard_deviation_of_their_initial_state_shifts_in_PBEsol_eV": 0.02}, {"line": "Zr 3d", "layer": "orthorhombic Hf₀.₅Zr₀.₅O₂", "inner_atoms": 5, "of_which_a_hole_counts_in_the_mean": 0, "shift_eV": "the zero", "standard_deviation_of_their_initial_state_shifts_in_PBEsol_eV": 0.2}, {"line": "O 1s", "layer": "orthorhombic Hf₀.₅Zr₀.₅O₂", "inner_atoms": 40, "of_which_a_hole_counts_in_the_mean": 3, "shift_eV": "the zero", "O 1s binding energy from the Fermi level, eV": {"r²SCAN": 530.7, "LAK": 530.65, "PBEsol": 530.83}, "standard_deviation_of_their_initial_state_shifts_in_PBEsol_eV": 0.27, "part of the line that is screening by the other layers, in the continuum model, eV": -0.27}], "the_same_atoms_in_the_clean_stack": [{"atom": "W67", "place": "0.3 Å outside the electrode's outer plane at interface 1", "bonds_angstrom": {"O83": 2.126, "O265": 2.158, "O85": 2.16, "W55": 2.708, "W56": 2.835, "W62": 2.928, "W71": 3.028, "W77": 3.045, "W53": 3.078, "W41": 3.371}, "bader_charge": 1.04, "W 4f shift, eV": {"r²SCAN": 0.58, "LAK": 0.57, "PBEsol": 0.58}, "parts_of_PBEsol's_shift_eV": {"initial_state": 0.82, "final_state": -0.24}, "W 4f₇/₂ binding energy from the Fermi level, eV": {"r²SCAN": 31.56, "LAK": 31.61, "PBEsol": 31.63}}, {"atom": "Zr95", "place": "2.7 Å into the orthorhombic Hf₀.₅Zr₀.₅O₂ from the electrode's outer plane at interface 1", "bonds_angstrom": {"O83": 2.05, "O261": 2.102, "O259": 2.116, "O115": 2.182, "O103": 2.3, "O85": 2.315, "O108": 2.333}, "bader_charge": 2.53, "Zr 3d binding energy from the Fermi level, less that of gaseous ZrF₄ from the vacuum, eV": {"r²SCAN": -9.83, "LAK": -9.76, "PBEsol": -9.72}, "its_gain_of_electrons_with_the_hole_in_r²SCAN": 0.64}, {"atom": "O85", "place": "1.7 Å into the orthorhombic Hf₀.₅Zr₀.₅O₂ from the electrode's outer plane at interface 1", "bonds_angstrom": {"Zr96": 1.985, "W67": 2.16, "Zr95": 2.315, "W74": 2.64}, "bader_charge": -1.28, "O 1s shift, eV": {"r²SCAN": -0.73, "LAK": -0.78, "PBEsol": -0.63}, "parts_of_PBEsol's_shift_eV": {"initial_state": -0.04, "final_state": -0.59}, "O 1s binding energy from the Fermi level, eV": {"r²SCAN": 529.97, "LAK": 529.87, "PBEsol": 530.2}, "its_gain_of_electrons_with_the_hole_in_r²SCAN": -0.02}], "with_the_defect": [{"place": "1.5 Å into the orthorhombic Hf₀.₅Zr₀.₅O₂ from the electrode's outer plane at interface 1", "new_bonds_angstrom": {"W67–Cl275": 2.44, "W71–Cl275": 2.5, "Zr94–Cl275": 2.49, "Zr96–O265": 2.37}, "broken_bonds_angstrom": {"W67–W71": 3.99, "W74–O85": 3.38, "Zr96–O115": 3.25}, "atoms_with_a_hole": [{"atom": "Cl275", "which": "added", "place": "1.5 Å into the orthorhombic Hf₀.₅Zr₀.₅O₂ from the electrode's outer plane at interface 1", "bonds_angstrom": {"W67": 2.435, "Zr94": 2.489, "W71": 2.498}, "bond_angles_degrees": [84, 108, 162], "bader_charge": -0.72, "Cl 2p₃/₂ binding energy from the Fermi level, eV": {"r²SCAN": 199.64, "LAK": 199.67, "PBEsol": 199.67}, "its_gain_of_electrons_with_the_hole_in_r²SCAN": 0.0}, {"atom": "W67", "which": "bonded to the added Cl", "place": "in the electrode's outer plane at interface 1", "bonds_angstrom": {"O265": 2.132, "O85": 2.172, "Cl275": 2.435, "W62": 2.623, "W53": 2.642, "W74": 2.911, "W56": 3.063, "W55": 3.102, "W77": 3.238, "W41": 3.269}, "bader_charge": 0.75, "W 4f shift, eV": {"r²SCAN": 0.37, "LAK": 0.37, "PBEsol": 0.39}, "parts_of_PBEsol's_shift_eV": {"initial_state": 0.55, "final_state": -0.16}, "W 4f₇/₂ binding energy from the Fermi level, eV": {"r²SCAN": 31.36, "LAK": 31.4, "PBEsol": 31.44}, "change_eV": {"r²SCAN": -0.2, "LAK": -0.2, "PBEsol": -0.19}, "parts_of_PBEsol's_change_eV": {"initial_state": -0.27, "final_state": 0.08}}, {"atom": "Zr95", "which": "3.4 Å from the defect's centre", "place": "3.0 Å into the orthorhombic Hf₀.₅Zr₀.₅O₂ from the electrode's outer plane at interface 1", "bonds_angstrom": {"O85": 2.016, "O261": 2.053, "O108": 2.098, "O259": 2.139, "O115": 2.151, "O103": 2.157}, "bader_charge": 2.6, "Zr 3d binding energy from the Fermi level, less that of gaseous ZrF₄ from the vacuum, eV": {"r²SCAN": -9.55, "LAK": -9.44, "PBEsol": -9.51}, "its_gain_of_electrons_with_the_hole_in_r²SCAN": 0.68, "change_eV": {"r²SCAN": 0.27, "LAK": 0.32, "PBEsol": 0.21}, "parts_of_PBEsol's_change_eV": {"initial_state": 0.1, "final_state": 0.11}}, {"atom": "O85", "which": "2.7 Å from the defect's centre", "place": "2.1 Å into the orthorhombic Hf₀.₅Zr₀.₅O₂ from the electrode's outer plane at interface 1", "bonds_angstrom": {"Zr95": 2.016, "Zr96": 2.041, "W67": 2.172}, "bond_angles_degrees": [100, 130, 130], "bader_charge": -1.29, "O 1s shift, eV": {"r²SCAN": -0.32, "LAK": -0.33, "PBEsol": -0.29}, "parts_of_PBEsol's_shift_eV": {"initial_state": 0.16, "final_state": -0.45}, "O 1s binding energy from the Fermi level, eV": {"r²SCAN": 530.39, "LAK": 530.32, "PBEsol": 530.55}, "its_gain_of_electrons_with_the_hole_in_r²SCAN": -0.01, "change_eV": {"r²SCAN": 0.41, "LAK": 0.44, "PBEsol": 0.35}, "parts_of_PBEsol's_change_eV": {"initial_state": 0.2, "final_state": 0.15}}], "near_atoms_angstrom": {"Cl275": [0.0, 0.0, 0.0], "W67": [1.13, 1.69, -1.34], "Zr94": [-0.45, -1.73, 1.73], "W71": [-1.06, -1.63, -1.56], "O85": [2.08, 1.58, 0.61], "O265": [-0.12, 2.73, 0.04], "O262": [-1.93, -1.93, 0.23], "O100": [-1.1, 0.37, 2.59], "O84": [0.57, -2.83, 0.32], "Zr91": [-1.54, 2.24, 1.66], "W56": [-1.33, 0.83, -2.95], "O114": [0.94, -1.05, 3.05], "W55": [1.27, -0.92, -3.01], "Zr95": [3.09, 0.06, 1.46], "O261": [3.08, -1.53, 0.15], "W68": [-1.53, 3.1, -1.41], "O106": [0.27, 2.72, 2.62]}, "PBEsol's initial-state changes of the near atoms' lines, with no hole, eV": {"W67 4f": -0.27, "Zr94 3d": 0.08, "W71 4f": -0.11, "O85 1s": 0.2, "O265 1s": 0.16, "O262 1s": -0.22, "O100 1s": 0.06, "O84 1s": -0.12, "Zr91 3d": 0.38, "W56 4f": 0.27, "O114 1s": 0.27, "W55 4f": 0.29, "Zr95 3d": 0.1, "O261 1s": 0.05, "W68 4f": -0.07, "O106 1s": 0.04}}], "agreement_of_the_functionals_on_the_changes": {"margin": 0.1, "all methods": {"on_each_atom's_sign": {"agree": 3, "disagree": 0}, "on_each_pair's_order": {"agree": 3, "disagree": 0}}, "LAK against r²SCAN": {"on_each_atom's_sign": {"agree": 3, "disagree": 0}, "on_each_pair's_order": {"agree": 3, "disagree": 0}, "mean_difference": 0.0267, "mean_absolute_difference_as_percent_of_the_mean_size": 9.1, "mean_absolute_difference_in_changes_between_atoms_as_percent_of_their_mean_size": 8.2}, "PBEsol against r²SCAN": {"on_each_atom's_sign": {"agree": 3, "disagree": 0}, "on_each_pair's_order": {"agree": 3, "disagree": 0}, "mean_difference": -0.0367, "mean_absolute_difference_as_percent_of_the_mean_size": 14.8, "mean_absolute_difference_in_changes_between_atoms_as_percent_of_their_mean_size": 11.5}}, "median minutes for one hole on 32 CPUs, with each functional starting from the last one's orbitals": {"PBEsol": 21.1, "r²SCAN": 15.5, "LAK": 18.4}, "run_times": ["single points of the ground state in VASP, in PBEsol, then r²SCAN, then LAK, 2 runs (274 atoms): 2,642 to 3,223 s each on 32 vCPUs (AMD EPYC).", "single points with a core hole in VASP, in PBEsol, then r²SCAN, then LAK, 14 runs (274 atoms): 1,632 to 7,012 s each on 32 vCPUs (AMD EPYC, Intel Xeon)."]}